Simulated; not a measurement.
{"formula": "KBF4", "space_group": "Pnma", "property": "quasiparticle band gap", "method": {"name": "G₀W₀ from r²SCAN, without phonons or spin–orbit coupling", "program": "our DFT code", "known_error": "In our tests on 11 crystals to which it gave over 7 eV, G₀W₀ from r²SCAN missed the measured band gap by 0.45 eV on average and by up to 0.9, and was too wide in all five oxides and too narrow in three of four fluorides."}, "notes": ["Excitons absorb light below this gap: in our calculations on halides by 0.1 eV in a network with a narrow gap, as in PbI₂, and by 0.5 to 2.3 eV where the gap is wide or the complexes are separate, as in NaCl, LiF and Cs₂TiBr₆.", "Our DFT code gives the quasiparticle levels, and our own scripts extrapolate them in plane waves and k-points and interpolate them onto a denser mesh of k-points.", "Coordinates of k are in the reciprocal axes of the conventional cell."], "caution": "Some of these results are doubtful; see the notes after them.", "structure": {"cell": {"a": 8.577, "b": 5.389, "c": 6.964}, "sites": [["K", "4c", 0.1829, 0.25, 0.1594], ["B", "4c", 0.066, 0.25, 0.6886], ["F", "4c", 0.1878, 0.25, 0.5551], ["F", "4c", 0.4217, 0.25, 0.9029], ["F", "8d", 0.0789, 0.0381, 0.806]], "relaxed_in": "r²SCAN", "starting_structure": "a measured one from the Crystallography Open Database"}, "values": {"band_gap_eV": 13.78, "gap_type": "indirect, but nearly direct", "valence_top_at": "near k = (0, 0, 0.33)", "conduction_bottom_at": "Γ", "least_direct_gap_eV": 13.83, "least_direct_gap_at": "Γ", "numerical_error_eV": 0.16, "quasiparticle_weight_at_valence_top": 0.84, "quasiparticle_weight_at_conduction_bottom": 0.92, "gap_between_the_same_states_in_r²SCAN_eV": 9.23, "gap_between_the_same_states_with_bare_exchange_eV": 20.7}, "ground_state": {"method": "r²SCAN", "program": "our DFT code", "energy_above_hull_meV_per_atom": 0, "band_gap_eV": 9.23, "magnetic_order": "none"}, "notes_on_the_results": {"notes": ["Other k-points, in another valley or along a flat band, lie so near an edge in energy that whether the gap is direct is too close to tell. Taken at face value, the valence band is 0.03 eV lower at the zone-boundary point k = (0.5, 0, 0.5) than at a point near k = (0, 0, 0.33).", "On 24 k-points, with the screening and the empty bands cut off at 100 eV, G₀W₀'s gap is an unconverged 12.98 eV. Extrapolating the mesh, from 12 and 24 points, changes that by −0.01 eV. Extrapolating the basis, by runs with harder PAW files and cutoffs of up to 260 eV on a coarser mesh, and by a remainder that is fitted to higher cutoffs in small cells, changes it by +0.81 eV. The numerical error is about ±0.16 eV, mostly from the basis.", "Leaving out phonons usually makes so wide a gap wider than the real one, but G₀W₀ itself can fall short here, and the two errors then partly cancel: against measured gaps with the phonons' narrowing removed, G₀W₀ from r²SCAN was 0.3 eV too narrow in MgO and 0.9 in LiF.", "The remaining notes are on the crystal's structure and ground state.", "Only estimates put some other structures of this formula higher, so one may still be lower. They rest partly on a stored DFT result in ABINIT's r²SCAN, shifted by a fit to the scale of our DFT code's r²SCAN, and partly on a structure that a learned potential relaxed, and DFT didn't."]}, "run_times": {"this_property": ["Our DFT code, G₀W₀@r²SCAN quasiparticle energies with their ground state, 4 runs (24 atoms): from 28 s (2 k-points, 811 bands, 100 eV screening cutoff) to 1.9 min (12 k-points, 811 bands, 100 eV screening cutoff) on 4 vCPUs (Intel Xeon), summing to 4.7 min.", "Our DFT code, G₀W₀@r²SCAN quasiparticle energies with their ground state, 2 runs (24 atoms): 46 s (2 k-points, 3,145 bands, 260 eV screening cutoff) and 52 s (24 k-points, 811 bands, 100 eV screening cutoff) on 16 vCPUs.", "Our DFT code, r²SCAN single point with band energies (24 atoms, 36 k-points, bands at 9 k-points): 16 s on 4 vCPUs (Intel Xeon).", "Together these used 46 vCPU-minutes."]}}